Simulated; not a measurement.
{"material": "amorphous SiO₂/largely crystalline HfO₂ with an oxide layer of 50% Ba and 50% W", "family": "dipole layers between amorphous silica and largely crystalline hafnia", "design": {"dopant": "Ba", "codopant": "W", "share": 50}, "added_cations_1e14_per_cm2": {"Ba": 3.63, "W": 3.63}, "method": "Learned potentials made this structure. NEP89 quenched the two films, and PET-MAD relaxed them, and then, with every mass set to 25 u, melted the middle of the stack at 5000 K, held it at 3200 K for 4.5 ps, cooled it to 1400 K in 9 ps and then to 100 K, and relaxed it. r²SCAN at 500 eV (PAW, Γ point, dipole correction) then relaxed it for up to 12 steps, towards 0.12 eV/Å. Atoms tagged 0 stayed where the potentials put them, and those tagged 2 moved as one body. The undoped stacks' and crystalline oxides' values were calculated beforehand in the DFT code, with the same PAW files. A threshold shift is the vacuum step of a blank, which is the same stack with a layer of HfO₂, less this stack's.", "check_against_measurements": "This method missed its check: for six elements, differences between mean shifts were 0.32 V off, where 0.25 was allowed and predicting no change gives 0.44. That supports a large change's direction, and not its size. The other quantities are unchecked. No measured shift was compared for Ba. No measured shift was compared for W.", "limits": "There is no silicon channel, gate metal or fixed charge, and the layer was put at the interface by hand. The potentials have no explicit long-range electrostatics. PET-MAD's energies favour large dipoles more than r²SCAN's do, so it probably exaggerates differences between layers. The slab's free faces can set its gap. The melt's height is fixed by an assumed volume for each oxide, which the added thickness mostly repeats.", "note": "This is one small glass. Its step scatters from glass to glass by 0.6 to 1.2 V, depending on the layer, so only the mean of many is a prediction. A state's shares are as the DFT code divides it among the atoms, and another division would give other shares.", "zero_of_the_shifts": "The blank only adds HfO₂ to HfO₂, which should shift nothing, yet its vacuum step lies 0.26 ± 0.05 V from that of the stack with no layer, for an unknown cause. So the zero of these shifts is unsure by about that much, and those from the blank were mostly more negative than the measured ones.", "threshold_shift_of_all_cells_V": {"mean": -0.804, "standard_error": 0.086, "cells": 128, "mean_from_the_stack_with_no_layer": -0.54}, "r2SCAN": {"vacuum_step_hafnia_less_silica_eV": -0.549, "slab_gap_eV": 3.021, "highest_filled_state_shares": {"Si": 0.0, "O": 0.92, "Hf": 0.04, "W": 0.0, "Ba": 0.03}, "lowest_empty_state_shares": {"Si": 0.01, "O": 0.4, "Hf": 0.0, "W": 0.57, "Ba": 0.02}, "threshold_shift_V": -1.534, "largest_force_left_eV_per_angstrom": 0.107, "dopants": {"Ba": {"effective_coordination_number": 6.0, "oxygen_bond_angstrom": 2.733, "share_of_its_oxygens_on_Si": 0.28, "share_of_its_oxygens_on_Hf": 0.52}, "W": {"effective_coordination_number": 4.4, "oxygen_bond_angstrom": 1.829, "share_of_its_oxygens_on_Si": 0.39, "share_of_its_oxygens_on_Hf": 0.22}}, "Si_O_Si_bridges": 43, "oxygens_on_one_Si": 10, "O_O_bonds": 0}, "structure_from_the_learned_potentials": {"cell_angstrom": [10.5, 10.5, 30.0], "elements": "Si Si Si O O Si O Si O O O O O Si O Si O Si O O O Si O O Si O O O O O Si Si Si O Si Si O Si O O O O Si O Si O O O O O Si Si O O O Si Si O O O Si O O Si O O O O O O O O Hf O O O Hf O O O O O O O O O O O Hf Hf O O O O Hf O Hf Hf Hf Hf Hf O O O O Hf O Hf O Hf Hf O O O O Hf O O Hf O Hf Hf Hf O O Hf Hf O Hf Hf O O O O Hf O O O O O O O O O O W O O Ba Ba O O O O O W O O O O W O O Ba O W Ba O", "tags": "100000100111101010100010000011111100110000011010001111111110111101101000122212212212222111111221112121211212122211211122211221112212212111221221111111111111111111111111", "positions_angstrom": [[2.669, 5.342, 10.606], [4.351, 6.326, 8.68], [2.448, 8.462, 7.831], [2.838, 4.144, 5.991], [7.627, 9.33, 5.133], [5.653, 1.527, 7.58], [5.222, 0.664, 8.881], [7.677, 0.293, 5.828], [6.146, 0.677, 6.261], [2.327, 5.507, 12.151], [8.296, 4.93, 17.505], [1.578, 6.07, 9.681], [1.91, 8.352, 11.622], [7.079, 5.138, 5.933], [9.416, 1.867, 11.918], [1.261, 4.443, 6.241], [0.696, 2.225, 10.083], [0.442, 7.311, 6.182], [4.116, 9.48, 10.785], [1.574, 8.473, 6.448], [0.241, 3.421, 5.44], [9.214, 2.897, 5.756], [5.839, 9.881, 13.362], [8.537, 1.519, 5.097], [8.112, 7.9, 5.763], [5.745, 7.101, 8.522], [7.882, 7.853, 7.384], [10.353, 6.924, 7.632], [9.714, 5.279, 9.677], [8.324, 0.28, 13.696], [0.766, 8.723, 10.548], [10.086, 1.191, 10.629], [9.09, 6.363, 10.733], [10.005, 7.732, 10.835], [7.291, 6.694, 8.373], [4.309, 4.074, 6.67], [4.163, 7.958, 13.016], [9.114, 1.706, 13.492], [3.362, 9.729, 8.179], [4.557, 2.524, 6.982], [8.149, 4.062, 5.372], [8.451, 0.153, 7.245], [8.473, 1.536, 8.114], [0.207, 10.217, 10.917], [3.924, 10.478, 9.518], [7.405, 5.312, 7.525], [1.344, 8.624, 9.054], [3.285, 7.091, 7.745], [7.002, 2.208, 8.184], [9.685, 7.836, 5.329], [3.307, 9.024, 12.158], [2.514, 5.267, 13.701], [7.744, 6.767, 9.909], [2.844, 3.769, 10.314], [0.032, 1.953, 14.198], [1.52, 2.476, 13.862], [4.391, 5.359, 15.749], [8.918, 1.083, 9.565], [3.029, 5.326, 16.643], [4.376, 4.826, 8.104], [2.172, 2.364, 10.721], [4.041, 6.143, 10.267], [2.004, 2.31, 12.333], [0.378, 5.694, 8.65], [0.984, 4.418, 7.86], [2.998, 1.156, 10.097], [2.841, 10.178, 13.195], [9.368, 2.627, 7.354], [8.755, 5.86, 12.18], [7.318, 6.586, 5.199], [1.026, 5.926, 5.603], [5.529, 4.662, 5.744], [1.056, 9.88, 20.786], [3.83, 6.402, 23.081], [6.317, 1.156, 24.84], [3.83, 9.902, 23.082], [6.6, 2.685, 20.796], [6.359, 6.402, 22.883], [1.112, 6.398, 22.904], [7.906, 3.719, 19.734], [6.316, 4.653, 24.837], [3.518, 1.148, 24.9], [4.972, 1.303, 21.235], [8.757, 8.15, 24.903], [1.072, 4.649, 24.86], [6.317, 8.158, 24.833], [9.086, 2.895, 23.088], [7.418, 0.913, 20.437], [6.043, 9.977, 20.691], [2.263, 4.133, 18.296], [10.259, 8.162, 21.256], [3.225, 2.543, 17.673], [8.207, 6.298, 20.118], [6.359, 9.909, 22.879], [2.369, 6.399, 24.483], [0.603, 4.899, 17.173], [6.315, 6.414, 20.709], [1.285, 6.577, 20.729], [10.204, 1.147, 23.383], [0.056, 9.796, 17.088], [7.61, 9.9, 24.468], [5.215, 8.081, 21.226], [1.114, 9.9, 22.902], [5.662, 2.737, 18.947], [5.579, 4.627, 21.257], [2.368, 2.898, 24.483], [9.929, 6.588, 15.435], [10.201, 4.647, 23.386], [0.006, 6.568, 19.171], [7.61, 6.4, 24.47], [2.368, 9.899, 24.484], [9.086, 9.898, 23.086], [2.21, 0.871, 20.162], [2.5, 1.646, 14.848], [6.361, 2.898, 22.88], [1.086, 2.704, 20.81], [5.579, 2.081, 12.642], [7.247, 8.749, 19.675], [7.609, 2.896, 24.469], [3.517, 8.149, 24.9], [4.948, 4.652, 23.364], [6.5, 4.43, 18.041], [9.48, 4.798, 19.075], [1.114, 2.893, 22.901], [3.832, 2.9, 23.084], [9.097, 8.088, 19.37], [3.878, 1.627, 19.282], [2.559, 5.787, 19.442], [4.947, 8.153, 23.362], [4.949, 1.152, 23.363], [4.05, 4.963, 14.161], [1.073, 8.151, 24.86], [8.756, 4.646, 24.901], [2.286, 8.312, 20.512], [10.202, 8.15, 23.385], [0.143, 4.637, 21.193], [10.426, 1.13, 21.325], [9.048, 8.497, 17.423], [1.073, 1.151, 24.86], [8.759, 1.146, 24.902], [0.451, 3.307, 19.001], [9.087, 6.399, 23.091], [3.516, 4.651, 24.898], [4.87, 10.322, 19.057], [9.475, 0.742, 16.707], [5.508, 8.217, 14.469], [10.469, 9.71, 19.136], [5.588, 4.436, 16.248], [3.788, 7.968, 18.312], [7.205, 0.279, 17.483], [4.814, 6.93, 15.715], [6.607, 7.075, 13.675], [1.97, 6.554, 14.506], [5.812, 1.328, 15.38], [1.357, 7.743, 17.06], [2.445, 10.293, 15.136], [6.658, 8.959, 15.579], [7.85, 2.628, 13.906], [3.921, 9.296, 15.404], [0.828, 9.492, 14.956], [6.438, 1.072, 13.787], [2.887, 3.295, 20.147], [1.572, 4.054, 14.224], [9.044, 8.174, 13.678], [5.67, 6.015, 18.821], [0.993, 6.313, 16.115], [6.585, 4.612, 12.72], [2.124, 10.438, 16.931]]}, "structure_after_r2SCAN": {"cell_angstrom": [10.5, 10.5, 30.0], "elements": "Si Si Si O O Si O Si O O O O O Si O Si O Si O O O Si O O Si O O O O O Si Si Si O Si Si O Si O O O O Si O Si O O O O O Si Si O O O Si Si O O O Si O O Si O O O O O O O O Hf O O O Hf O O O O O O O O O O O Hf Hf O O O O Hf O Hf Hf Hf Hf Hf O O O O Hf O Hf O Hf Hf O O O O Hf O O Hf O Hf Hf Hf O O Hf Hf O Hf Hf O O O O Hf O O O O O O O O O O W O O Ba Ba O O O O O W O O O O W O O Ba O W Ba O", "tags": "100000100111101010100010000011111100110000011010001111111110111101101000122212212212222111111221112121211212122211211122211221112212212111221221111111111111111111111111", "positions_angstrom": [[2.68, 5.364, 10.65], [4.351, 6.326, 8.68], [2.448, 8.462, 7.831], [2.838, 4.144, 5.991], [7.627, 9.33, 5.133], [5.653, 1.527, 7.58], [5.234, 0.653, 8.872], [7.677, 0.293, 5.828], [6.146, 0.677, 6.261], [2.434, 5.52, 12.215], [8.395, 4.971, 17.66], [1.564, 6.062, 9.724], [1.94, 8.331, 11.62], [7.079, 5.138, 5.933], [9.43, 1.809, 11.942], [1.261, 4.443, 6.241], [0.694, 2.24, 10.099], [0.442, 7.311, 6.182], [4.099, 9.529, 10.808], [1.574, 8.473, 6.448], [0.241, 3.421, 5.44], [9.214, 2.897, 5.756], [5.859, 9.961, 13.433], [8.537, 1.519, 5.097], [8.112, 7.9, 5.763], [5.745, 7.101, 8.522], [7.882, 7.853, 7.384], [10.353, 6.924, 7.632], [9.712, 5.274, 9.678], [8.374, 0.268, 13.765], [0.79, 8.712, 10.552], [10.102, 1.182, 10.633], [9.101, 6.37, 10.734], [10.021, 7.734, 10.821], [7.291, 6.694, 8.373], [4.309, 4.074, 6.67], [4.227, 7.996, 13.036], [9.182, 1.67, 13.53], [3.362, 9.729, 8.179], [4.557, 2.524, 6.982], [8.149, 4.062, 5.372], [8.451, 0.153, 7.245], [8.473, 1.536, 8.114], [0.243, 10.214, 10.896], [3.921, 10.491, 9.516], [7.405, 5.312, 7.525], [1.354, 8.607, 9.052], [3.285, 7.091, 7.745], [7.002, 2.208, 8.184], [9.685, 7.836, 5.329], [3.32, 9.029, 12.189], [2.568, 5.27, 13.777], [7.764, 6.773, 9.898], [2.832, 3.794, 10.327], [0.121, 1.904, 14.191], [1.602, 2.458, 13.867], [4.458, 5.403, 15.857], [8.932, 1.094, 9.562], [3.11, 5.392, 16.767], [4.376, 4.826, 8.104], [2.177, 2.378, 10.718], [4.036, 6.164, 10.26], [2.052, 2.293, 12.327], [0.382, 5.693, 8.665], [0.984, 4.418, 7.86], [3.01, 1.204, 10.039], [2.81, 10.16, 13.226], [9.368, 2.627, 7.354], [8.791, 5.88, 12.192], [7.318, 6.586, 5.199], [1.026, 5.926, 5.603], [5.529, 4.662, 5.744], [1.165, 9.949, 20.942], [3.96, 6.466, 23.251], [6.447, 1.22, 25.01], [3.96, 9.965, 23.252], [6.688, 2.757, 20.963], [6.489, 6.466, 23.053], [1.242, 6.462, 23.074], [7.977, 3.829, 19.917], [6.446, 4.717, 25.007], [3.648, 1.212, 25.07], [5.071, 1.368, 21.388], [8.887, 8.214, 25.073], [1.202, 4.712, 25.03], [6.447, 8.222, 25.003], [9.216, 2.959, 23.258], [7.521, 0.999, 20.625], [6.152, 10.05, 20.855], [2.347, 4.189, 18.438], [10.368, 8.238, 21.411], [3.308, 2.6, 17.816], [8.309, 6.389, 20.287], [6.489, 9.973, 23.049], [2.499, 6.463, 24.653], [0.692, 4.947, 17.301], [6.419, 6.46, 20.881], [1.38, 6.633, 20.888], [10.334, 1.211, 23.553], [0.152, 9.811, 17.209], [7.74, 9.964, 24.638], [5.35, 8.141, 21.381], [1.244, 9.964, 23.072], [5.756, 2.808, 19.107], [5.657, 4.695, 21.427], [2.498, 2.962, 24.653], [9.984, 6.644, 15.577], [10.331, 4.711, 23.556], [0.104, 6.623, 19.321], [7.74, 6.464, 24.64], [2.498, 9.963, 24.654], [9.216, 9.962, 23.256], [2.326, 0.925, 20.308], [2.598, 1.654, 14.855], [6.491, 2.962, 23.05], [1.21, 2.769, 20.976], [5.596, 2.182, 12.856], [7.381, 8.87, 19.818], [7.739, 2.96, 24.639], [3.647, 8.213, 25.07], [5.078, 4.716, 23.534], [6.592, 4.481, 18.185], [9.567, 4.859, 19.239], [1.244, 2.957, 23.071], [3.962, 2.964, 23.254], [9.215, 8.158, 19.543], [3.985, 1.683, 19.422], [2.643, 5.838, 19.593], [5.077, 8.217, 23.532], [5.079, 1.215, 23.533], [4.095, 4.976, 14.281], [1.203, 8.214, 25.03], [8.886, 4.71, 25.071], [2.385, 8.365, 20.67], [10.332, 8.213, 23.555], [0.266, 4.702, 21.361], [10.556, 1.192, 21.489], [9.138, 8.548, 17.584], [1.203, 1.215, 25.03], [8.889, 1.21, 25.072], [0.548, 3.374, 19.17], [9.217, 6.463, 23.261], [3.646, 4.715, 25.068], [4.982, 10.376, 19.202], [9.573, 0.746, 16.783], [5.563, 8.274, 14.52], [10.612, 9.763, 19.258], [5.656, 4.501, 16.388], [3.883, 7.992, 18.496], [7.322, 0.234, 17.632], [4.91, 6.962, 15.758], [6.68, 7.176, 13.685], [1.988, 6.54, 14.582], [5.934, 1.354, 15.532], [1.463, 7.782, 17.177], [2.493, 10.304, 15.19], [6.726, 9.004, 15.622], [7.954, 2.631, 13.964], [3.969, 9.306, 15.43], [0.88, 9.486, 15.047], [6.499, 1.119, 13.917], [2.995, 3.352, 20.283], [1.63, 4.032, 14.233], [9.135, 8.19, 13.738], [5.785, 6.065, 18.979], [1.058, 6.355, 16.233], [6.664, 4.661, 12.934], [2.215, 10.488, 16.981]]}, "run_times": ["melt and quench of 2 cells with the learned potential PET-MAD, 64 runs (168 atoms): 2,217 to 6,016 s each on 4 vCPUs (AMD EPYC, Intel Xeon).", "r²SCAN relaxation, 128 runs (168 atoms): 144 to 1,282 s each on 16 vCPUs (AMD EPYC, Intel Xeon).", "HSE06 single point, 4 runs (168 atoms): 447 to 1,241 s each on 16 vCPUs (AMD EPYC, Intel Xeon)."]}